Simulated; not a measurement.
{"formula": "CaPtZnSi2", "space_group": "I-4m2", "property": "Bader charges", "method": {"name": "r²SCAN, with Bader's analysis of the density", "program": "our DFT code", "known_error": "In our tests on over 100 crystals, our DFT code's and VASP's mean charges of an element differed by 0.01 e in the median, and by about 0.3 e at most, in perchlorates, where our DFT code's match a calculation with all the electrons."}, "notes": ["A Bader charge is not an oxidation state: in a salt it's usually smaller, and in an alloy it also counts how the atoms share the space.", "Our own script averages the atoms' charges, and gives any maximum of the density on a bond between two like atoms of a non-metal or metalloid to those atoms.", "Electrons between the atoms, as in an electride, count as an atom's unless the density has a maximum there.", "The values leave out spin–orbit coupling."], "structure": {"cell": {"a": 4.104, "c": 10.23}, "sites": [["Ca", "2a", 0, 0, 0], ["Pt", "2c", 0, 0.5, 0.25], ["Zn", "2d", 0, 0.5, 0.75], ["Si", "4e", 0, 0, 0.3849]], "relaxed_in": "r²SCAN", "starting_structure": "a calculated one from the Alexandria database"}, "values": {"mean_charges_e": {"Ca": 1.39, "Pt": -1.45, "Zn": 0.23, "Si": -0.09}, "mean_basin_volumes_Å3": {"Ca": 13.0, "Pt": 24.3, "Zn": 13.8, "Si": 17.5}}, "ground_state": {"method": "r²SCAN", "program": "our DFT code", "energy_above_hull_meV_per_atom": 14, "magnetic_order": "none"}, "run_times": {"this_property": ["Our DFT code, r²SCAN single point with Bader charges (5 atoms, 972 k-points): 15 s on 4 vCPUs (AMD EPYC)."]}}